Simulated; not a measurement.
{"formula": "ScGa7N8", "space_group": "Cm", "property": "point defect", "of": {"defect": "Ga on Sc's site"}, "method": {"name": "r²SCAN supercell at one k-point, searched from several starting structures in PBEsol, corrected for its size, and set against HSE06's band edges, with the energies of the states that are stable or nearly so from a larger supercell of 128 atoms", "program": "VASP 6.6.1, with our DFT code for the band edges and the permittivity, and pydefect 0.10.1 for the correction", "known_error": "This sort of defect wasn't checked systematically, but donors' levels deeper than 0.1 eV were 0.4 eV from measured ones on average, and anion vacancies' 0.6 eV; formation energies were 0.5 eV off for Schottky and Frenkel pairs, nearly all in halides, and a like calculation of neutral oxygen vacancies was 0.8 eV off; those tests had no larger supercell."}, "notes": ["Charges from +2 to −2 were calculated, in a supercell of 64 atoms whose images lie 10.0 Å apart. There, at one mean-value k-point, away from Γ, VASP relaxed 23 defect structures with PBEsol, and then, with r²SCAN, the best at each charge that the defect held. A relaxation stops, often at its first step in the second functional, once it is predicted to gain under 4 meV more in the first or 8 meV in the second, and that gain is counted. One that runs out of steps may have up to 50 meV left. The size correction (after Kumagai and Oba) uses a static permittivity of 10.1 to 11.2 by axis.", "An electron that might trap itself beside it wasn't sought. Only the nearest neighbours are listed, so longer bonds may be left out. HSE06 often makes so wide a gap too narrow, by a few tenths of an eV or, in the widest, by over 2 eV, so levels may lie further from one edge or both than is given, and one just inside the true gap may be missed. The edges' error also passes into the formation energies of charged states, and of those with a shallow or localised carrier.", "The remaining notes are on the crystal's structure and ground state.", "The gap in r²SCAN is typically 20 to 30% too narrow, by our tests."], "caution": "Some of these results are doubtful; see the notes after them.", "values": {"host_band_gap_eV": 3.38, "stable_charges": [0], "transition_levels": [], "formation_energy_with_fermi_level_at_valence_band_top_eV": {"0": -1.23}, "formation_energy_with_fermi_level_in_mid_gap_eV": -1.23, "growth_for_these_energies": {"favours_the_defect": "most", "chemical_potentials_from_elements_at_0_K_eV": {"Ga": 0.0, "Sc": -3.05}, "in_equilibrium_with": ["the phases into which the crystal would decompose, in its place", "solid GaN from the Materials Project"]}}, "structure": {"cell": {"a": 10.434, "b": 6.445, "c": 7.64, "beta": 133}, "sites": [["Sc", "2a", 0, 0, 0], ["Ga", "2a", 0.0884, 0, 0.6671], ["Ga", "2a", 0.504, 0, 0.0043], ["Ga", "2a", 0.5812, 0, 0.6645], ["Ga", "4b", 0.2518, 0.2526, 0.5012], ["Ga", "4b", 0.338, 0.248, 0.1709], ["N", "2a", 0.1984, 0, 0.9997], ["N", "2a", 0.2771, 0, 0.6679], ["N", "2a", 0.6937, 0, 0.0023], ["N", "2a", 0.7623, 0, 0.6538], ["N", "4b", 0.027, 0.2599, 0.1763], ["N", "4b", 0.4406, 0.2518, 0.5021]], "relaxed_in": "r²SCAN", "starting_structure": "an ordered model of a disordered alloy, made by putting other elements into a structure from the Materials Project or the Crystallography Open Database and relaxing it with the learned potential PET-OMat"}, "ground_state": {"method": "r²SCAN", "program": "our DFT code", "energy_above_hull_meV_per_atom": 71, "magnetic_order": "none"}, "notes_on_the_results": {"notes": ["Its formation energy is below zero at every Fermi level, so either the crystal takes up this defect in bulk, or a competing phase that would limit it isn't listed.", "Aligned by the mean electrostatic potential, HSE06's valence-band top lies 0.53 eV below r²SCAN's, and its conduction-band bottom 0.28 eV above r²SCAN's, whose gap is 2.56 eV with the supercell's settings. Unless it is said below, a deep level stays put while those edges move, so its depth changes by that edge's shift.", "With r²SCAN, VASP also relaxed the states that are stable or nearly so in a larger supercell, of 128 atoms whose images lie 12.3 Å apart, and corrected them likewise. That changed their energies by −0.02 eV at 0. The results include those changes, while the structures and any other state's energy are the first cell's. Counting from the valence-band top, the first cell alone gave no level in the gap.", "The defect is neutral at every Fermi level, with no level in the gap.", "At a charge of 0, it has 4 N at 1.94 Å, where Sc had 4 N at 2.04 to 2.07 Å.", "These energies put the crystal 71 meV per atom above its competing phases of other formulas, so it is taken as level with them, which narrows the chemical potentials' range or fixes them.", "With the Fermi level at the valence-band top, the formation energy is 0.19 eV at a charge of +2. By these runs that charge is never stable, and in a larger cell the defect may not keep it.", "N₂ is taken as no richer than at 1000 K and 1 bar, and all else is at 0 K. No growth is in equilibrium with so unstable a crystal. Its own atoms' chemical potentials are on average 0.07 eV higher than those that are used, and one element's may be several times that, which would shift the formation energies, but not the levels."]}, "run_times": {"this_property": ["Our DFT code, r²SCAN single point (16 atoms, 45 k-points): 11 s on 4 vCPUs (Intel Xeon 6975P-C).", "Our DFT code, HSE06 single point with band energies (16 atoms, 45 k-points, bands at 5 k-points): 92 s on 16 vCPUs (AMD EPYC).", "Our DFT code, r²SCAN single point with band energies (16 atoms, 100 k-points, bands at 4 k-points): 21 s on 4 vCPUs (AMD EPYC).", "Our DFT code, r²SCAN DFPT Γ-point phonons, permittivity and Born charges with their ground state (16 atoms, 96 k-points, further k-points of its own for the field's response): 2.6 min on 4 vCPUs (AMD EPYC 9R45).", "pydefect, finite-size charge corrections, 23 runs: 1 to 3 s each on 4 vCPUs (AMD EPYC), summing to 46 s.", "Its runs, timed or not, include those on the perfect crystal, and any on an element, but not those behind its hull of competing phases."]}}